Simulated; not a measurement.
{"formula": "Sc6CoRh5", "space_group": "Cmmm", "property": "relaxed structure and formation energy", "method": {"name": "r²SCAN", "program": "dft", "known_error": "On magnetic metals in our tests, it missed measured formation enthalpies by 0.08 eV per atom and volumes by 2% on average. Its competing phases and elements may have used any of our builds. Put on one zero, their energies agreed within 0.13 meV per atom in nine of ten, but about one magnetic run in fifty ended in another state."}, "notes": ["A learned potential took the relaxation's first steps, and DFT finished it. No distortion of lower symmetry was looked for, except any that an order of spins or orbitals brings, so the crystal may be unstable against one.", "The hull is built from a list of measured and predicted phases of these elements, in the same method. Most of those were relaxed by a learned potential and then loosely by DFT, which in a few left the potential's cell as it was.", "In our tests the cohesive energies of 22 transition metals missed by 0.4 eV per atom on average, and a compound carries its elements' errors in proportion.", "The states at the Fermi level are averaged over about 0.1 eV.", "A label such as Sc1 counts that element's sites, in the structure's order.", "The formation energy is relative to hcp Sc (ferromagnetic in r²SCAN, unlike the real metal; the moments lower that metal by about 40 meV per Sc atom), ferromagnetic fcc Co (lower in r²SCAN than its usual form) and fcc Rh.", "Our list of phases has no other structure of this formula, so none was compared.", "r²SCAN puts the magnetic metals Cr, Fe and Co too low in energy beside many of their compounds, so one that has been made can seem unstable, most of all where that element is among its competing phases. In our tests, the formation energies of CoSb, Co₂P, Zr₂Co, HfCo₂, FeGe, FeSi and Cr₃Si lay about 0.1 to 0.2 eV per atom above measured ones, but those of Pt's alloys with Cr or Fe (CrPt₃, FePt, FePt₃ and Fe₃Pt) lay about as far below.", "r²SCAN can give a metal moments that are too large, or that the real one lacks, and can choose the wrong order."], "structure": {"cell": {"a": 4.525, "b": 13.575, "c": 6.41}, "sites": [["Sc", "4k", 0, 0, 0.2465], ["Sc", "8n", 0, 0.3347, 0.248], ["Co", "2b", 0.5, 0, 0], ["Rh", "2c", 0.5, 0, 0.5], ["Rh", "4i", 0, 0.1663, 0], ["Rh", "4j", 0, 0.1672, 0.5]], "relaxed_in": "r²SCAN", "before_relaxation": {"source": "a calculated one from the Alexandria database", "space_group": "Cmmm", "cell": {"a": 4.553, "b": 13.642, "c": 6.403}, "sites": [["Sc", "4k", 0, 0, 0.2463], ["Sc", "8n", 0, 0.3353, 0.2485], ["Co", "2b", 0.5, 0, 0], ["Rh", "2c", 0.5, 0, 0.5], ["Rh", "4i", 0, 0.1664, 0], ["Rh", "4j", 0, 0.1671, 0.5]]}}, "values": {"formation_energy_eV_per_atom": -0.943, "energy_above_hull_meV_per_atom": 3, "cohesive_energy_eV_per_atom": 5.62, "band_gap_eV": 0.0, "states_at_fermi_level_per_eV_per_atom": 0.26, "unenhanced_sommerfeld_coefficient_mJ_per_K2_per_mol_of_atoms": 0.62, "density_g_per_cm3": 7.11, "volume_Å3_per_atom": 16.41, "magnetic_order": "ferromagnetic", "kind_of_order_is_decided_in_this_method": true, "net_moment_μB_per_formula_unit": 0.49, "dimensions_of_bonding": 3, "is_polar": false, "nearest_neighbours_Å": {"Sc–Co": 2.75, "Sc–Rh": 2.76}, "neighbours": {"Sc1": "6 Rh (2 at 2.76 and 4 at 2.79 Å), 2 Co at 2.76 Å and 6 Sc (1 at 3.16, 4 at 3.19 and 1 at 3.25 Å)", "Sc2": "1 Co at 2.75 Å, 7 Rh at 2.76 to 2.79 Å and 6 Sc (1 at 3.18, 2 at 3.19 and 3 at 3.23 Å)", "Co": "8 Sc (4 at 2.75 and 4 at 2.76 Å) and 6 Rh at 3.20 Å", "Rh1": "8 Sc (4 at 2.77 and 4 at 2.79 Å), 4 Rh at 3.20 Å and 2 Co at 3.20 Å", "Rh2": "8 Sc (6 at 2.76 and 2 at 2.78 Å), 2 Co at 3.20 Å and 4 Rh (2 at 3.20 and 2 at 3.21 Å)", "Rh3": "8 Sc (4 at 2.78 and 4 at 2.79 Å) and 6 Rh (2 at 3.19 and 4 at 3.20 Å)"}, "lowest_mixture_of_other_formulas": [{"formula": "ScRh", "space_group": "Pm-3m", "share_of_atoms": 0.5, "formation_energy_eV_per_atom": -1.075, "structure_is_from": "the Materials Project"}, {"formula": "Sc3CoRh2", "space_group": "P4/mmm", "share_of_atoms": 0.5, "formation_energy_eV_per_atom": -0.818, "structure_is_from": "Alexandria"}], "energy_above_that_mixture_meV_per_atom": 3}, "notes_on_the_results": {"notes": ["The relaxed crystal is itself among the listed phases, one from Alexandria."]}, "run_times": {"relaxation_and_ground_state": ["The learned potential PET-OMat, first guess at the structure, which DFT may not use (12 atoms): 9 s on 4 vCPUs (AMD EPYC).", "r²SCAN single point, 2 runs (12 atoms): 15 s (216 k-points, light settings) and 19 s (48 k-points, spin-polarised) on 4 vCPUs (AMD EPYC).", "r²SCAN single point, 13 runs (spin-polarised): from 10 s (12 atoms, 240 k-points, light settings) to 74 s (48 atoms, 72 k-points, light settings) on 16 vCPUs (AMD EPYC), summing to 6.3 min.", "r²SCAN relaxation, 3 runs (spin-polarised, 4 steps): from 20 s (12 atoms, 192 k-points) to 1.7 min (24 atoms, 240 k-points) on 16 vCPUs (AMD EPYC), summing to 2.9 min.", "r²SCAN single point with band energies (12 atoms, 432 k-points, bands at 214 k-points, spin-polarised): 35 s on 16 vCPUs (AMD EPYC).", "Together these used 2.7 vCPU-hours."]}}